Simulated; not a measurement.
{"formula": "WS1.879Te0.121", "space_group": "R3m", "property": "random alloy", "of": {"alloy": "W(S1-xTex)2", "x": 0.061}, "method": {"name": "r²SCAN+rVV10 on a special quasirandom cell of 99 atoms, at 0 K and without the entropy of mixing; the gap is HSE06's without spin–orbit coupling, self-consistent on one k-point, plus what a dense mesh adds in the end members, and with degenerate band edges averaged", "program": "The DFT code, and icet 4.0 for the arrangement", "known_error": "In our tests on 150 semiconductors to which it gave 1 to 4 eV, HSE06 missed the measured gap by 0.3 eV on average, and was up to about 1 eV too narrow in ionic ones."}, "notes": ["A point with no name holds a band edge of an end member, and in the alloy may lie on a valley's slope.", "The gap with spin–orbit coupling is HSE06's, less the 0.13 eV that the coupling takes from the end members' gaps in r²SCAN+rVV10, in proportion.", "In our tests two codes' mixing energies differed by up to 1.3 meV per atom, which here would be 0.03 eV in the interaction parameter.", "The cell holds only 4 Te atoms, so it is a rough stand-in for a random alloy, above all for the bowing.", "The distances are means over each shared site's 3 nearest atoms.", "Te is spread evenly over 2 kinds of site, though real atoms may prefer one.", "The formation energy is relative to bcc W, orthorhombic S₈ and trigonal Te.", "Coordinates of k are in the reciprocal axes of the conventional cell."], "values": {"band_gap_eV": 1.61, "band_gap_with_spin_orbit_eV": 1.48, "gap_type": "indirect", "valence_top_at": "zone-boundary point k = (0, 0, 1.5)", "conduction_bottom_at": "near k = (0.17, 0.17, 0)", "least_direct_gap_at_the_points_calculated_eV": 2.22, "gaps_to_the_conduction_edge_at_other_points_eV": {"near k = (0.33, 0.33, 0)": 1.63, "near k = (0.33, 0.33, 0.5)": 1.66}, "bowing_at_this_x_eV": -0.22, "end_members_gaps_in_this_structure_eV": {"WS2": 1.6, "WTe2": 1.41}, "mixing_energy_meV_per_atom": 9.0, "interaction_parameter_eV_per_shared_site": 0.238, "formation_energy_eV_per_atom": -0.856, "density_g_per_cm3": 7.67, "volume_Å3_per_atom": 18.73, "volume_above_vegards_law_percent": 1.1, "mean_nearest_neighbour_distances_Å": {"W–S": 2.41, "W–Te": 2.7}}, "structure": {"cell": {"a": 3.19, "c": 19.137}, "sites": [["W", "3a", 0, 0, 0], [{"S": 0.939, "Te": 0.061}, "3a", 0, 0, 0.2509], [{"S": 0.939, "Te": 0.061}, "3a", 0, 0, 0.4158]], "relaxed_in": "r²SCAN+rVV10", "starting_structure": "one between the relaxed WS2 and WTe2, both begun in the structure of WS2, which is a measured one from the Crystallography Open Database"}, "ground_state": {"method": "r²SCAN+rVV10", "program": "dft", "energy_above_hull_meV_per_atom": 12}, "notes_on_the_results": {"notes": ["The structure is the supercell's average, in WS2's symmetry, and the atoms lie up to 0.36 Å from its sites. A learned potential took the relaxation's first steps, and DFT finished it."]}, "run_times": {"this_property": ["r²SCAN+rVV10 single point, 2 runs (3 atoms): 2 s (108 k-points) and 14 s (196 k-points, spin-polarised) on 4 vCPUs (AMD EPYC).", "r²SCAN+rVV10 relaxation, 2 runs (3 atoms): 5 s (722 k-points, 4 steps) and 8 s (196 k-points, 7 steps) on 4 vCPUs.", "r²SCAN+rVV10 single point with band energies, 2 runs (3 atoms, 196 k-points): 3 s (bands at 37 k-points) and 4 s (bands at 151 k-points) on 4 vCPUs (AMD EPYC).", "r²SCAN+rVV10+SOC single point with band energies, 2 runs (3 atoms, 108 k-points): 3 s (bands at 11 k-points) and 3 s (with a search for the band edges over many further k-points) on 4 vCPUs (AMD EPYC).", "The learned potential PET-MAD, first guess at the structure, which DFT may not use (3 atoms): 17 s on 4 vCPUs (AMD EPYC).", "r²SCAN+rVV10 single point, 3 runs (3 atoms): from 9 s (121 k-points, spin-polarised) to 15 s (264 k-points) on 4 vCPUs (Intel Xeon), summing to 34 s.", "r²SCAN+rVV10 relaxation, 2 runs (3 atoms): 17 s (578 k-points, 5 steps) and 19 s (121 k-points, 7 steps) on 4 vCPUs (Intel Xeon).", "r²SCAN+rVV10 relaxation (99 atoms, 2×2×2 k-mesh, 7 steps): 2.5 min on 16 vCPUs (Intel Xeon).", "r²SCAN+rVV10 single point with band energies, 4 runs (3 atoms): from 7 s (33 k-points, bands at 4 k-points) to 9 s (196 k-points, bands at 95 k-points) on 4 vCPUs (Intel Xeon), summing to 32 s.", "r²SCAN+rVV10 single point with band energies (99 atoms, 1 k-point, bands at 10 k-points): 2.3 min on 16 vCPUs (Intel Xeon).", "The learned potential PET-MAD, relaxations of the shaken end members, with the choice of their supercell (99 atoms): 44 s on 4 vCPUs (AMD EPYC).", "HSE06 single point with band energies, 4 runs (3 atoms, bands at 4 k-points): from 10 s (33 k-points) to 22 s (256 k-points) on 16 vCPUs (Intel Xeon), summing to 70 s.", "icet and the learned potential PET-MAD, search for a special quasirandom structure, and its relaxation to start DFT from (99 atoms): 95 s on 4 vCPUs (AMD EPYC).", "r²SCAN+rVV10+SOC single point with band energies, 2 runs (3 atoms, 33 k-points, bands at 4 k-points): 8 to 15 s each on 4 vCPUs (Intel Xeon).", "HSE06 single point with unfolded bands (99 atoms, 1 k-point, bands at 4 k-points): 35 min on 16 vCPUs (Intel Xeon).", "Together these used 11 vCPU-hours.", "Of these, the runs added for a random alloy's supercell (methods run: r²SCAN+rVV10, a learned potential, HSE06, r²SCAN+rVV10+SOC) used 11 vCPU-hours.", "A calculation may also rest on runs that weren't added for it.", "Its runs, timed or not, include those on its pure end members."]}}